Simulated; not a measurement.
{"formula": "C13H11Cl2N3O3", "space_group": "P2_1", "property": "electric field gradients and quadrupole couplings", "method": {"name": "r²SCAN+rVV10", "program": "dft", "known_error": "In our tests on 74 crystals, 83 quadrupole couplings of various elements lay typically 10% from the measured ones, and within 25% four times in five, though small ones can be far off."}, "notes": ["The gradients are for atoms at rest. Vzz is the tensor's principal value of largest size. A coupling is the size of eQVzz/h, for the isotope's tabulated quadrupole moment Q (Stone, IAEA, INDC(NDS)-0833, 2021). A site's number counts its element's sites in the structure's order.", "Our tests had no ²H, and no ¹⁴N in a molecule. Where water or a CH₃, NH₃ or NH₄ group turns, a measured coupling is an average, and can be far smaller.", "The remaining notes are on the crystal's structure and ground state.", "In a crystal of molecules, the gap in r²SCAN+rVV10 was typically 35 to 45% narrower than by G₀W₀ in our tests."], "caution": "Some of these results are doubtful; see the notes after them.", "structure": {"cell": {"a": 3.731, "b": 13.213, "c": 13.198, "beta": 94.11}, "sites": [["C", "2a", 0.0433, 0, 0.3779], ["C", "2a", 0.0339, 0.4342, 0.1228], ["C", "2a", 0.0885, 0.5094, 0.1951], ["C", "2a", 0.1692, 0.338, 0.1449], ["C", "2a", 0.1573, 0.4729, 0.7201], ["C", "2a", 0.1831, 0.547, 0.7952], ["C", "2a", 0.2788, 0.4916, 0.2884], ["C", "2a", 0.3123, 0.3786, 0.7426], ["C", "2a", 0.3517, 0.316, 0.237], ["C", "2a", 0.3851, 0.8708, 0.596], ["C", "2a", 0.3553, 0.5239, 0.8889], ["C", "2a", 0.4114, 0.3929, 0.3096], ["C", "2a", 0.4815, 0.3636, 0.8387], ["H", "2a", 0.0298, 0.8489, 0.4329], ["H", "2a", 0.132, 0.1741, 0.5005], ["H", "2a", 0.1187, 0.948, 0.949], ["H", "2a", 0.036, 0.674, 0.3971], ["H", "2a", 0.0633, 0.6206, 0.7805], ["H", "2a", 0.3085, 0.3171, 0.6881], ["H", "2a", 0.2947, 0.7933, 0.5811], ["H", "2a", 0.3752, 0.5803, 0.9489], ["H", "2a", 0.4537, 0.2405, 0.2537], ["H", "2a", 0.3931, 0.7914, 0.1417], ["H", "2a", 0.4845, 0.5402, 0.4147], ["O", "2a", 0.0896, 0.2178, 0.5581], ["O", "2a", 0.1458, 0.0873, 0.3958], ["O", "2a", 0.3308, 0.5675, 0.3548], ["N", "2a", 0.1169, 0.9225, 0.4443], ["N", "2a", 0.3117, 0.9434, 0.5322], ["N", "2a", 0.4968, 0.9341, 0.0888], ["Cl", "2a", 0.0808, 0.1294, 0.8295], ["Cl", "2a", 0.1024, 0.2454, 0.0527]], "relaxed_in": "r²SCAN+rVV10", "starting_structure": "a measured one from the Crystallography Open Database"}, "values": {"sites": {"C1": {"Vzz_1e21_V_per_m2": 3.12, "asymmetry": 0.67}, "C2": {"Vzz_1e21_V_per_m2": 2.87, "asymmetry": 0.44}, "C3": {"Vzz_1e21_V_per_m2": 3.19, "asymmetry": 0.82}, "C4": {"Vzz_1e21_V_per_m2": -3.07, "asymmetry": 0.9}, "C5": {"Vzz_1e21_V_per_m2": 2.75, "asymmetry": 0.62}, "C6": {"Vzz_1e21_V_per_m2": 3.21, "asymmetry": 0.12}, "C7": {"Vzz_1e21_V_per_m2": -2.76, "asymmetry": 0.07}, "C8": {"Vzz_1e21_V_per_m2": 2.99, "asymmetry": 0.14}, "C9": {"Vzz_1e21_V_per_m2": 2.3, "asymmetry": 0.1}, "C10": {"Vzz_1e21_V_per_m2": 2.73, "asymmetry": 0.48}, "C11": {"Vzz_1e21_V_per_m2": 3.2, "asymmetry": 0.53}, "C12": {"Vzz_1e21_V_per_m2": 1.41, "asymmetry": 0.57}, "C13": {"Vzz_1e21_V_per_m2": 3.13, "asymmetry": 0.54}, "H1": {"Vzz_1e21_V_per_m2": 2.64, "asymmetry": 0.24, "isotope": "2H", "quadrupole_coupling_size_MHz": 0.182, "highest_NQR_line_MHz": 0.147}, "H2": {"Vzz_1e21_V_per_m2": 3.59, "asymmetry": 0.13, "isotope": "2H", "quadrupole_coupling_size_MHz": 0.248, "highest_NQR_line_MHz": 0.194}, "H3": {"Vzz_1e21_V_per_m2": 2.59, "asymmetry": 0.07, "isotope": "2H", "quadrupole_coupling_size_MHz": 0.179, "highest_NQR_line_MHz": 0.138}, "H4": {"Vzz_1e21_V_per_m2": 3.86, "asymmetry": 0.13, "isotope": "2H", "quadrupole_coupling_size_MHz": 0.267, "highest_NQR_line_MHz": 0.209}, "H5": {"Vzz_1e21_V_per_m2": 2.9, "asymmetry": 0.03, "isotope": "2H", "quadrupole_coupling_size_MHz": 0.2, "highest_NQR_line_MHz": 0.152}, "H6": {"Vzz_1e21_V_per_m2": 2.73, "asymmetry": 0.08, "isotope": "2H", "quadrupole_coupling_size_MHz": 0.188, "highest_NQR_line_MHz": 0.145}, "H7": {"Vzz_1e21_V_per_m2": 2.63, "asymmetry": 0.08, "isotope": "2H", "quadrupole_coupling_size_MHz": 0.182, "highest_NQR_line_MHz": 0.14}, "H8": {"Vzz_1e21_V_per_m2": 2.79, "asymmetry": 0.07, "isotope": "2H", "quadrupole_coupling_size_MHz": 0.193, "highest_NQR_line_MHz": 0.148}, "H9": {"Vzz_1e21_V_per_m2": 2.84, "asymmetry": 0.08, "isotope": "2H", "quadrupole_coupling_size_MHz": 0.196, "highest_NQR_line_MHz": 0.151}, "H10": {"Vzz_1e21_V_per_m2": 2.78, "asymmetry": 0.06, "isotope": "2H", "quadrupole_coupling_size_MHz": 0.192, "highest_NQR_line_MHz": 0.147}, "H11": {"Vzz_1e21_V_per_m2": 2.34, "asymmetry": 0.24, "isotope": "2H", "quadrupole_coupling_size_MHz": 0.162, "highest_NQR_line_MHz": 0.131}, "O1": {"Vzz_1e21_V_per_m2": -14.6, "asymmetry": 0.74, "isotope": "17O", "quadrupole_coupling_size_MHz": 9.02, "highest_NQR_line_MHz": 2.49}, "O2": {"Vzz_1e21_V_per_m2": -15.0, "asymmetry": 0.3, "isotope": "17O", "quadrupole_coupling_size_MHz": 9.29, "highest_NQR_line_MHz": 2.74}, "O3": {"Vzz_1e21_V_per_m2": 13.7, "asymmetry": 0.51, "isotope": "17O", "quadrupole_coupling_size_MHz": 8.51, "highest_NQR_line_MHz": 2.44}, "N1": {"Vzz_1e21_V_per_m2": -8.01, "asymmetry": 0.85, "isotope": "14N", "quadrupole_coupling_size_MHz": 3.96, "highest_NQR_line_MHz": 3.81}, "N2": {"Vzz_1e21_V_per_m2": -9.4, "asymmetry": 0.54, "isotope": "14N", "quadrupole_coupling_size_MHz": 4.64, "highest_NQR_line_MHz": 4.11}, "N3": {"Vzz_1e21_V_per_m2": -10.2, "asymmetry": 0.4, "isotope": "14N", "quadrupole_coupling_size_MHz": 5.02, "highest_NQR_line_MHz": 4.26}, "Cl1": {"Vzz_1e21_V_per_m2": 35.6, "asymmetry": 0.11, "Vzz_axis": "towards a neighbouring C", "isotope": "35Cl", "quadrupole_coupling_size_MHz": 70.3, "highest_NQR_line_MHz": 35.2}, "Cl2": {"Vzz_1e21_V_per_m2": 35.8, "asymmetry": 0.1, "Vzz_axis": "towards a neighbouring C", "isotope": "35Cl", "quadrupole_coupling_size_MHz": 70.8, "highest_NQR_line_MHz": 35.4}}}, "ground_state": {"method": "r²SCAN+rVV10", "program": "dft", "energy_above_hull_meV_per_atom": 311, "magnetic_order": "none"}, "notes_on_the_results": {"notes": ["By Löwdin's projections, Cl1's p orbital along the axis of Vzz holds 1.27 electrons, and the two across it 1.93 each on average; Cl2's p orbital along the axis of Vzz holds 1.27 electrons, and the two across it 1.94 each on average. These counts move charge from anions to cations, so they compare only between sites with like neighbours, and to about 0.03 electron. In our tests such counts followed large changes of a gradient, but not always those of about 10%.", "Where the asymmetry is near 1, Vzz's sign and axis say little.", "The remaining notes are on the crystal's structure and ground state.", "Its volume ends 7% smaller than in the measured structure from which it began. The calculation leaves out thermal and zero-point expansion."]}, "run_times": {"this_property": ["r²SCAN+rVV10 single point with electric field gradients (64 atoms, 64 k-points): 52 s on 16 vCPUs (Intel Xeon).", "r²SCAN+rVV10 single point (64 atoms, 64 k-points): 56 s on 16 vCPUs (Intel Xeon).", "Together these used 29 vCPU-minutes."]}}